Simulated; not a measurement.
{"formula": "BaGa2O4", "space_group": "P6_322", "property": "Bader charges", "method": {"name": "r²SCAN, with Bader's analysis of the density", "program": "our DFT code", "known_error": "In our tests on over 100 crystals, our DFT code's and VASP's mean charges of an element differed by 0.01 e in the median, and by about 0.3 e at most, in perchlorates, where our DFT code's match a calculation with all the electrons."}, "notes": ["Sites are numbered by element in the order of the structure's list, and are given only where an element's atoms differ by 0.05 e or more.", "A Bader charge is not an oxidation state: in a salt it's usually smaller, and in an alloy it also counts how the atoms share the space.", "Our own script averages the atoms' charges, and gives any maximum of the density on a bond between two like atoms of a non-metal or metalloid to those atoms.", "The remaining notes are on the crystal's structure and ground state.", "The gap in r²SCAN is typically 20 to 30% too narrow, by our tests."], "structure": {"cell": {"a": 5.311, "c": 9.127}, "sites": [["Ba", "2b", 0, 0, 0.25], ["Ga", "4f", "1/3", "2/3", 0.0502], ["O", "2c", "1/3", "2/3", 0.25], ["O", "6g", 0.3314, 0, 0]], "relaxed_in": "r²SCAN", "starting_structure": "a calculated one from the Open Quantum Materials Database"}, "values": {"mean_charges_e": {"Ba": 1.66, "Ga": 1.91, "O": -1.37}, "charges_of_unlike_sites_e": {"O1": -1.42, "O2": -1.36}, "mean_basin_volumes_Å3": {"Ba": 26.2, "Ga": 9.0, "O": 16.4}}, "ground_state": {"method": "r²SCAN", "program": "our DFT code", "energy_above_hull_meV_per_atom": 29, "magnetic_order": "none"}, "notes_on_the_results": {"notes": ["The remaining notes are on the crystal's structure and ground state.", "The crystal lies 29 meV per atom above another structure of this formula, one built by analogy with a form of BaFe₂O₄, in space group Cmc2_1."]}, "run_times": {"this_property": ["Our DFT code, r²SCAN single point with Bader charges (14 atoms, 196 k-points): 18 s on 4 vCPUs (AMD EPYC)."]}}